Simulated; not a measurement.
{"capacitor": "A film of wurtzite Al₀.₆₇Sc₀.₃₃N (0001), 8 cation planes thick, at the polar bulk's lattice, between Ta(110) electrodes", "model": "It's a periodic stack at 0 K, which starts as one domain with abrupt, coherent interfaces, though the search may move their outermost anions. One slab of the electrode joins the film's top to the next image's bottom, which shorts the capacitor. The cell's area is 82.9 Å², each plane has 9 of the film's cations, and the electrodes are strained onto it. The alloy is one ordered arrangement, with the same composition in every layer, and its rarer cations in zigzag chains of neighbours across the film, so its gap can differ from a random alloy's. Unless a change is named, the film starts stoichiometric, in whole bilayers. Polarisation is counted from the flat, layered form's, so it points to the metal-polar face.", "method": "Plane-wave PAW DFT in VASP 6.6.1 at 520 eV, with 3 irreducible k-points, Gaussian smearing of 0.15 eV and no spin. For each face the learned potential PET-MAD proposed structures, from a basin-hopping search of the registry and the outermost atoms' places, at one orientation of the electrode. Where it found several low ones, they were ranked by three DFT steps each, in a film of 6 cation planes whose middle was held as in the bulk. The whole stack's atoms and its third cell vector were then relaxed in r²SCAN+rVV10, with PET-MAD proposing the steps. Every other method is a single point on that structure. A barrier is the distance from the Fermi level to the film's band edge, extrapolated to its outermost cations along the straight line of the electrostatic potential at its middle's atoms, whose slope is the field. In a polar (001) fluorite that line is fitted with a tail from each face, which falls to 31% a plane, so its field is the one that the middle would have without the faces' distortions. r²SCAN+rVV10's edges are those of a crystal that repeats the film's middle, on a Γ-centred mesh and without spin–orbit coupling. Each other method's edges are those, moved by its difference from r²SCAN+rVV10 in the bulk. r²SCAN+rVV10, PBEsol, LDA and RPBE, whose gaps are too small, are each self-consistent in the whole stack, as is TASK, whose gap is wider. The values with HSE06's edges keep r²SCAN+rVV10's potential and Fermi level in the stack. The polarisation is the Berry phase of the crystal that repeats the middle, and the displacement field adds the electrons' response to the film's field, by PBEsol's optical permittivity. A layer's offset is null where it lacks a fifth or more of the bulk's anions. A contact is a pair within 1.2 times the sum of its covalent radii, and isn't a bond where anions lie between two metals.", "known_errors": "These ideal interfaces miss our marks against measured ones, which are rough, oxidised and full of defects. Our 52 barriers with HSE06's edges are a mean of 0.6 eV (28%) off, counting three that we couldn't calculate as wholly wrong, and their changes between electrodes 0.47 eV (94%), with 71% of signs right. In GaN the Fermi level always came out too near the valence band, by up to 1.2 eV. In our own tests, HSE06 in the whole stack differed from its edges alone by a mean of 0.15 eV, and by up to 0.7 (25%). An electrode twice as thick moved two stacks' barriers by up to 0.07 eV (3%), and Quantum ESPRESSO matched VASP's PBEsol barriers to a mean of 0.01 eV (under 1%). The barriers' changes on switching also miss our mark. Eight are a mean of 0.7 eV (130%) from measured ones, which is worse than guessing no change. SrRuO₃'s screening length on BaTiO₃ is 2.1 and 3.4 times two measured ones. An electrode twice as thick moved two stacks' changes by 0.05 eV (14 and 10%). Faces of nearly the same energy can have very different barriers, and the search can miss a lower one. Between HfO₂, Hf₀.₅Zr₀.₅O₂ and ZrO₂ on one electrode, beyond the usual shift between those films, 30% of the barriers differed by over 0.25 eV (14% of their mean), and the worst by 2.5 eV, which can reverse the change on switching. So such a difference may come from the face that was found, and not from the film or electrode.", "numerical_checks": "The relaxation took 6 DFT points, and left a largest force of 0.021 eV/Å. A single point with spin ended with no moment over 0.05 µB. A finer k-mesh moves PBEsol's barriers by up to 0.004 eV (0.2% of its gap), and the voltage across the film from 0.077 to 0.069 V (by 11%).", "doubts": ["The electrode is strained by up to 5.2%.", "Some of these results are doubtful; see the notes after them."], "the_film's_bulk": {"lattice": "stress-free", "atoms_in_its_cell": 12, "that_cell's_r²SCAN+rVV10_edges_A": [5.636, 5.657, 4.96], "angles_deg": [90.0, 90.0, 119.9], "gaps_eV": {"r²SCAN+rVV10": 3.28, "PBEsol": 2.8, "LDA": 2.75, "RPBE": 2.94, "TASK": 3.93, "HSE06": 4.2}, "the_polar_phase's_r²SCAN+rVV10_polarisation_across_the_film_uC_per_cm2": 106.3, "its_PBEsol_optical_permittivity": 5.7}, "the_electrodes": {"crystal": "bcc Ta", "face": "Ta(110)", "r²SCAN+rVV10_bulk_a_b_c_A": [3.295, 3.295, 3.295], "principal_strains_to_fit_the_film_percent": [5.2, 2.8], "atomic_planes": 5, "atoms_in_its_first_plane": {"Ta": 10}}, "on_switching": {"about": "The downward state is the upward one inverted. Each polarity has its own lowest interfaces, so these include any change in their bonding or registry, which a real electrode may not follow. The effective screening length is ε₀ times the barrier's change over the displacement field's, and is negative where that bonding outweighs the imperfect screening.", "either_electrode": {"electron_barrier_with_the_polarisation_pointing_away_less_towards_it_eV": {"r²SCAN+rVV10": -0.11, "PBEsol": -0.08, "LDA": -0.06, "RPBE": -0.08, "TASK": -0.15, "the_methods_agree_in_sign": "yes", "PBEsol_on_a_finer_k-mesh": -0.07}, "r²SCAN+rVV10_effective_screening_length_A": -0.004}}, "polarised_upwards": {"outcome": "It stays polar, with 101% of the bulk's polarisation across its middle.", "between_the_outermost_cation_planes_A": 17.36, "barriers_at_the_bottom_and_top_eV": {"HSE06's edges on r²SCAN+rVV10's line-up": {"for_electrons": [1.21, 1.31], "for_holes": [3.02, 2.91]}, "r²SCAN+rVV10": {"for_electrons": [0.87, 0.97], "for_holes": [2.44, 2.34]}, "PBEsol": {"for_electrons": [0.67, 0.74], "for_holes": [2.16, 2.08]}, "LDA": {"for_electrons": [0.63, 0.69], "for_holes": [2.14, 2.09]}, "RPBE": {"for_electrons": [0.76, 0.84], "for_holes": [2.21, 2.13]}, "TASK": {"for_electrons": [1.15, 1.3], "for_holes": [2.81, 2.65]}, "PBEsol_on_a_finer_k-mesh": {"for_electrons": [0.67, 0.74], "for_holes": [2.15, 2.08]}}, "upward_field_in_the_film_MV_per_cm": {"r²SCAN+rVV10": 0.6, "PBEsol": 0.4, "LDA": 0.3, "RPBE": 0.5, "TASK": 0.9}, "r²SCAN+rVV10_in_the_middle": {"upward_polarisation_of_its_structure_at_no_field_uC_per_cm2": 107.4, "upward_displacement_field_uC_per_cm2": 107.7, "strain_across_the_film_percent": 0.2}, "r²SCAN+rVV10_cation_planes_from_the_bottom": {"height_A": [0.0, 2.48, 4.96, 7.45, 9.93, 12.42, 14.9, 17.36], "cations'_offset_above_their_layer's_anions_A": [1.03, 0.5, 0.51, 0.51, 0.51, 0.51, 0.5, 0.5], "that_offset_in_the_bulk_A": [0.5, 0.5, 0.5, 0.5, 0.5, 0.5, 0.5, 0.5], "states_at_the_Fermi_level_per_eV_and_cation": [0.098, 0.0085, 0.0012, 0.0002, 0.00037, 0.002, 0.011, 0.055], "cations'_mean_Bader_charge_e": [1.85, 2.22, 2.23, 2.22, 2.22, 2.22, 2.22, 1.82]}, "r²SCAN+rVV10_interfaces": {"bottom": {"outermost_cations_to_the_electrode's_first_plane_A": 2.42, "that_plane's_buckling_A": 0.56, "outermost_non-metals'_heights_beyond_those_cations_A": {"N": [0.04, 0.18, 0.47, 0.5, 0.59, 0.61, 0.78, 2.67, 3.46]}, "contacts_from_the_film_to_the_electrode": [{"pair": "N–Ta", "per_nm2": 26.5, "shortest_and_mean_A": [2.04, 2.22]}, {"pair": "Al–Ta", "per_nm2": 20.5, "shortest_and_mean_A": [2.7, 3.02]}, {"pair": "Sc–Ta", "per_nm2": 13.3, "shortest_and_mean_A": [2.85, 3.18]}], "this_face_has_reacted": "The electrode took 2 of the film's N in each cell, against 9 of its cations in a plane.", "Bader_charge_of_the_electrode's_nearer_half_e_per_nm2": 7.1, "outermost_non-metals'_mean_Bader_charges_e": {"N": -2.02}, "search": "PET-MAD relaxed 192 structures, and DFT tried 4. In J/m² over the chosen one they had 0.00, 0.03, 0.02, 0.11 in r²SCAN+rVV10, roughly, and 0.00, 0.01, 0.04, 0.05 on PET-MAD."}, "top": {"outermost_cations_to_the_electrode's_first_plane_A": 2.44, "that_plane's_buckling_A": 0.53, "outermost_non-metals'_heights_beyond_those_cations_A": {"N": [-0.57, -0.54, -0.54, -0.53, -0.5, -0.49, -0.48, -0.44, -0.42]}, "contacts_from_the_film_to_the_electrode": [{"pair": "N–Ta", "per_nm2": 6.0, "shortest_and_mean_A": [2.64, 2.78]}, {"pair": "Al–Ta", "per_nm2": 20.5, "shortest_and_mean_A": [2.83, 2.95]}, {"pair": "Sc–Ta", "per_nm2": 14.5, "shortest_and_mean_A": [3.04, 3.4]}], "Bader_charge_of_the_electrode's_nearer_half_e_per_nm2": -0.67, "outermost_non-metals'_mean_Bader_charges_e": {"N": -2.22}, "search": "PET-MAD relaxed 192 structures, and DFT tried 4. In J/m² over the chosen one they had 0.00, 0.04, 0.02, 0.08 in r²SCAN+rVV10, roughly, and 0.00, 0.02, 0.03, 0.06 on PET-MAD."}}, "r²SCAN+rVV10_structure": {"formula": "Sc24N72Al48Ta50", "cell_A": [[5.636, 0.0, 0.0], [-2.818, 14.715, 0.0], [-2.293, 6.759, 31.167]], "only_these_atoms_are_printed": "those from 0.7 Å inside the outermost cations' planes to 3.7 Å outside", "atoms_x_y_z_A": "N 1.24 8.37 -3.46; N 1.16 4.46 -2.67; Ta 2.03 6.39 -2.65; Ta -0.69 8.05 -2.51; Ta -1.15 11.11 -2.49; Ta -1.76 13.93 -2.49; Ta 0.28 2.29 -2.47; Ta 2.90 3.34 -2.42; Ta 1.41 12.49 -2.41; Ta 3.55 0.52 -2.38; Ta -0.73 5.15 -2.32; Ta 1.95 9.76 -2.09; N 4.38 1.98 -0.78; N 1.62 3.04 -0.61; N 1.90 0.08 -0.59; N 1.86 6.63 -0.50; N -0.97 8.05 -0.47; Al -0.08 13.06 -0.23; N -0.78 5.03 -0.18; Al 2.79 11.53 -0.17; Sc 5.46 0.12 -0.08; N 1.94 9.63 -0.04; Al 2.67 1.68 0.04; Sc 2.72 4.86 0.04; Sc -0.16 9.89 0.04; Al -0.11 3.30 0.08; Al 0.11 6.65 0.14; Al 2.90 8.01 0.14; N 0.16 6.72 16.78; N -0.08 3.15 16.82; N 3.03 7.96 16.82; N 2.57 4.86 16.83; N 0.08 12.90 16.86; N 2.75 1.78 16.87; N 2.94 11.62 16.88; N -0.09 9.82 16.92; N 5.36 0.03 16.94; Sc -1.01 14.66 17.17; Sc 2.00 9.76 17.22; Sc 4.66 4.97 17.24; Al 1.71 3.26 17.40; Al 1.94 6.53 17.40; Al 4.55 1.67 17.43; Al 1.84 13.06 17.44; Al -0.82 8.16 17.46; Al -0.91 11.43 17.46; Ta 5.43 0.06 19.58; Ta -0.01 13.15 19.64; Ta 2.96 11.66 19.66; Ta 2.50 1.62 19.67; Ta 0.29 10.12 19.74; Ta -0.48 3.08 19.82; Ta 1.95 4.59 19.88; Ta 3.38 8.70 19.90; Ta 0.93 7.32 19.98; Ta 4.29 5.92 20.10"}}, "notes_on_the_results": {"doubts": ["In this stack, the bottom face reacted in the search and isn't abrupt, as the electrode took 2 of the film's N in each cell, against 9 of its cations in a plane."]}, "run_times": ["r²SCAN+rVV10 relaxation of the film's bulk crystal in VASP (12 atoms): 1,844 s on 32 vCPUs (AMD EPYC).", "r²SCAN+rVV10, PBEsol, LDA, RPBE, TASK band edges of the film's bulk crystal in VASP (12 atoms): 82 s on 32 vCPUs (Intel Xeon).", "HSE06 band edges of the film's bulk crystal in VASP (12 atoms): 927 s on 32 vCPUs (AMD EPYC).", "r²SCAN+rVV10 Berry phases and PBEsol optical permittivity of the film's bulk crystal in VASP (12 atoms): 672 s on 32 vCPUs (AMD EPYC).", "r²SCAN+rVV10 relaxation of an electrode's bulk crystal in VASP (2 atoms): 173 s on 16 vCPUs (AMD EPYC).", "search for an interface's structure with the learned potential PET-MAD, 2 runs (122 atoms): 625 to 717 s each on 32 vCPUs (AMD EPYC).", "first relaxation of a capacitor with the learned potential PET-MAD, 8 runs (158 to 194 atoms): 15 to 34 s each on 8 vCPUs (AMD EPYC, Intel Xeon).", "r²SCAN+rVV10 relaxation of a capacitor in VASP, with steps from PET-MAD, 8 runs (158 to 194 atoms): 2,585 to 9,678 s each on 32 vCPUs (AMD EPYC, Intel Xeon).", "r²SCAN+rVV10 single point of a capacitor in VASP, with Bader charges by critic2 (194 atoms): 1,426 s on 32 vCPUs (AMD EPYC).", "PBEsol, LDA, RPBE single points of a capacitor in VASP (194 atoms): 3,005 s on 32 vCPUs (AMD EPYC).", "PBEsol single point of a capacitor in VASP (194 atoms): 1,925 s on 32 vCPUs (AMD EPYC).", "r²SCAN+rVV10 single point of a capacitor with spin in VASP (194 atoms): 5,109 s on 32 vCPUs (AMD EPYC).", "TASK single point of a capacitor in VASP (194 atoms): 2,410 s on 32 vCPUs (AMD EPYC).", "r²SCAN+rVV10 band edges and Berry phase of a crystal that repeats the film's middle in VASP (12 atoms): 72 s on 32 vCPUs (Intel Xeon)."]}